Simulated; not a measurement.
{"formula": "Fr2TlYI6", "space_group": "Fm-3m", "property": "relaxed structure and formation energy", "method": {"name": "r²SCAN+rVV10", "program": "our DFT code", "known_error": "On compounds with a large volume per atom in our tests, it missed measured formation enthalpies by 0.06 eV per atom and volumes by 1.7% on average."}, "notes": ["A learned potential took the relaxation's first steps, and DFT finished it. No distortion of lower symmetry was looked for, except any that an order of spins or orbitals brings, so the crystal may be unstable against one.", "The values with spin–orbit coupling rest on a further run, with no atom moved. All the others leave it out. In our tests on six compounds, our DFT code and VASP differed by 0.01 eV per atom on average in the coupling's effect on the formation energy.", "The hull is built from a list of measured and predicted phases of these elements, in the same method. Most of those were relaxed by a learned potential and then loosely by DFT, which in a few left the potential's cell as it was.", "Our list of phases has no other structure of this formula, so none was compared.", "Nearly all the compounds of Fr from which the hull is built are copies of like elements' compounds, so a missing competing phase is likelier than usual.", "Francium has no stable isotope, so this crystal is radioactive.", "The gap of a halide in r²SCAN+rVV10 is typically 25 to 35% too narrow, by our tests.", "With spin–orbit coupling a gap in r²SCAN+rVV10 is usually too narrow, so it needn't be nearer the real one than the gap without."], "values": {"formation_energy_eV_per_atom": -1.485, "energy_above_hull_meV_per_atom": 41, "band_gap_eV": 3.31, "gap_is_direct": true, "least_direct_gap_eV": 3.31, "density_g_per_cm3": 5.02, "volume_Å3_per_atom": 49.66, "magnetic_order": "none", "formation_energy_with_spin_orbit_eV_per_atom": -1.455, "band_gap_with_spin_orbit_eV": 3.04, "least_direct_gap_with_spin_orbit_eV": 3.04, "dimensions_of_bonding": 3, "is_polar": false, "nearest_neighbours_Å": {"Y–I": 3.0, "Tl–I": 3.29, "Fr–I": 4.45}, "neighbours": {"Fr": "12 I at 4.45 Å [FrI₁₂ cuboctahedron]", "Tl": "6 I at 3.29 Å [TlI₆ octahedron]", "Y": "6 I at 3.00 Å [YI₆ octahedron]", "I": "1 Y at 3.00 Å, 1 Tl at 3.29 Å and 4 Fr at 4.45 Å"}, "lowest_mixture_of_other_formulas": [{"formula": "Fr3Y2I9", "space_group": "R-3c", "share_of_atoms": 0.467, "formation_energy_eV_per_atom": -1.717, "structure_is_by_analogy": true}, {"formula": "Fr3YI6", "space_group": "P4_2/m", "share_of_atoms": 0.333, "formation_energy_eV_per_atom": -1.74, "structure_is_by_analogy": true}, {"formula": "TlI", "space_group": "Cmcm", "share_of_atoms": 0.2, "formation_energy_eV_per_atom": -0.724, "structure_is_from": "the Materials Project"}], "energy_above_that_mixture_meV_per_atom": 41}, "structure": {"cell": {"a": 12.57}, "sites": [["Fr", "8c", 0.25, 0.25, 0.25], ["Tl", "4a", 0, 0, 0], ["Y", "4b", 0.5, 0.5, 0.5], ["I", "24e", 0.2616, 0, 0]], "relaxed_in": "r²SCAN+rVV10", "before_relaxation": {"source": "a guess, made by putting other elements into another crystal's structure, with its cell estimated from like compounds, by learned potentials and a fit to DFT's volumes", "space_group": "Fm-3m", "cell": {"a": 12.841}, "sites": [["Fr", "8c", 0.25, 0.25, 0.25], ["Tl", "4a", 0, 0, 0], ["Y", "4b", 0.5, 0.5, 0.5], ["I", "24e", 0.2629, 0, 0]]}}, "notes_on_the_results": {"notes": ["Through its 6 I, Tl shares corners with 6 Y. Through its 6 I, Y shares corners with 6 Tl. That count leaves out Fr.", "The formation energy is relative to bcc Fr (a calculated form, as the solid has never been made), hcp Tl, hcp Y (ferromagnetic in r²SCAN+rVV10, unlike the real metal; the moments lower that metal by about 40 meV per Y atom) and solid I₂.", "The relaxed crystal is itself among the listed phases, one built by analogy with a form of Cs₂TlYI₆.", "No moments survive from a start with parallel spins.", "The band gap is direct, at L."]}, "run_times": {"relaxation_and_ground_state": ["The learned potential PET-MAD, first guess at the structure, which DFT may not use (10 atoms): 8 s on 4 vCPUs (AMD EPYC).", "Our DFT code, r²SCAN+rVV10 single point, 2 runs (10 atoms, 16 k-points): 32 s and 59 s (spin-polarised) on 4 vCPUs (Intel Xeon).", "Our DFT code, r²SCAN+rVV10 relaxation (10 atoms, 16 k-points, 8 steps): 3.2 min on 4 vCPUs (Intel Xeon).", "Our DFT code, r²SCAN+rVV10 relaxation (10 atoms, 5×5×5 k-mesh, 2 steps): 23 s on 16 vCPUs (Intel Xeon).", "Our DFT code, r²SCAN+rVV10 single point with band energies, 2 runs (10 atoms, 3×3×3 k-mesh): 36 s (bands at 12 k-points) and 56 s (bands at 22 k-points) on 4 vCPUs (Intel Xeon).", "Our DFT code, r²SCAN+rVV10+SOC single point with band energies, 2 runs (10 atoms, 16 k-points): 58 s (bands at 8 k-points) and 78 s (with a search for the band edges over many further k-points) on 16 vCPUs.", "Together these used 68 vCPU-minutes."]}}